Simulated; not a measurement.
{"formula": "Ba4Ag3Ge20", "space_group": "Pm-3n", "property": "sound speeds, the Debye temperature, and rough estimates of the thermal conductivity", "method": {"name": "Christoffel's equation for sound, starting from the crystal as relaxed in revPBE", "program": "dft", "run_in": "revPBE", "by_quantity": ["Debye temperature, longitudinal speed of sound, transverse speed of sound: revPBE, from the elastic constants"], "in_general": "The elastic constants, from strained cells in the ground state's own method, give the speeds and the Debye temperature. Cahill's model gives the conductivity of a glass, and Slack's formula a rough one for the crystal, with no scattering calculated and the anharmonicity guessed from Poisson's ratio. In our test on 51 measured crystals, with r²SCAN's elastic constants, Slack's was typically off by a factor of 2.6, either way. The ground state's own program gives the stresses. Our own scripts fit the elastic constants to them, and apply the published formulas."}, "caution": "Some of these results are doubtful; see the notes after them.", "structure": {"cell": {"a": 11.093}, "sites": [["Ba", "2a", 0, 0, 0], ["Ba", "6c", 0.25, 0, 0.5], ["Ag", "6d", 0.25, 0.5, 0], ["Ge", "16i", 0.1828, 0.1828, 0.1828], ["Ge", "24k", 0, 0.115, 0.3072]], "relaxed_in": "revPBE", "starting_structure": "a calculated one from the Materials Project"}, "values": {"longitudinal_sound_speed_of_a_polycrystal_in_km/s": 3.61, "shear_sound_speed_of_a_polycrystal_in_km/s": 1.84, "Debye_mean_of_the_sound_speeds_in_km/s": 2.06, "highest_sound_speed_in_any_direction_in_km/s": 3.7, "lowest_sound_speed_in_any_direction_in_km/s": 1.66, "acoustic_impedance_of_a_polycrystal_in_MRayl": 20.4, "Debye_temperature_from_the_elastic_constants_in_K": 209, "least_lattice_thermal_conductivity_at_300_K_by_Cahill's_model_in_W/(m_K)": 0.45, "lattice_thermal_conductivity_at_300_K_by_Slack's_formula_in_W/(m_K)": null}, "notes_on_the_results": {"notes": ["Sound, from the elastic constants by the DFT code's revPBE: in a polycrystal 3.61 km/s lengthwise and 1.84 in shear, from a bulk modulus of 48.0 GPa, a shear modulus of 19.2 GPa and a density of 5.66 g/cm³. Its acoustic impedance is 20.4 MRayl.", "The three waves' speeds in km/s are 3.49, 1.97 and 1.97 along a. Over all directions they range from 1.66 to 3.70.", "Debye temperature: 209 K, from a mean speed of 2.06 km/s, which is over the single crystal's directions and weights the slowest waves most.", "Cahill's model gives 0.45 W/(m K) at 300 K for the conductivity that its lattice would have as a glass, which is roughly the least that it could have.", "In revPBE it is a metal, whose electrons carry and scatter heat, so Slack's estimate is left out.", "A strain moves atoms by up to 0.15 Å, so a constant may depend on the strain's size."]}, "run_times": {"this_calculation": ["revPBE relaxation in a fixed cell for the elastic constants, 7 runs (54 atoms, 6×6×6 k-mesh): from 2.8 min (2 steps) to 51 min (8 steps) on 16 vCPUs, summing to 2.7 h.", "revPBE single point for the elastic constants (54 atoms, 6×6×6 k-mesh): 94 s on 16 vCPUs (Intel Xeon).", "Together these used 43 vCPU-hours."]}}